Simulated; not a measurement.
{"formula": "MnCr2TeO8", "space_group": "Cmmm", "property": "Bader charges", "method": {"name": "r²SCAN+U (U = 1.7 eV on Mn and 1 eV on Cr), with Bader's analysis of the density", "program": "our DFT code", "known_error": "In our tests on over 100 crystals, our DFT code's and VASP's mean charges of an element differed by 0.01 e in the median, and by about 0.3 e at most, in perchlorates, where our DFT code's match a calculation with all the electrons."}, "notes": ["Sites are numbered by element in the order of the structure's list, and are given only where an element's atoms differ by 0.05 e or more.", "A Bader charge is not an oxidation state: in a salt it's usually smaller, and in an alloy it also counts how the atoms share the space.", "Our own script averages the atoms' charges, and gives any maximum of the density on a bond between two like atoms of a non-metal or metalloid to those atoms.", "The values leave out spin–orbit coupling.", "The remaining notes are on the crystal's structure and ground state.", "In our tests on oxides, the gap in r²SCAN with a U missed measured ones by 0.5 eV on average, and was about as often too wide as too narrow.", "r²SCAN+U can choose the wrong magnetic order, or give one to a crystal that really has none."], "caution": "The crystal's structure or ground state is in some doubt; see the notes after the results.", "values": {"mean_charges_e": {"Mn": 2.05, "Cr": 1.94, "Te": 3.47, "O": -1.17}, "charges_of_unlike_sites_e": {"O1": -1.12, "O2": -1.24, "O3": -1.17}, "mean_basin_volumes_Å3": {"Mn": 6.9, "Cr": 7.5, "Te": 8.5, "O": 11.4}}, "structure": {"cell": {"a": 6.288, "b": 6.47, "c": 5.986}, "sites": [["Mn", "2a", 0, 0, 0], ["Cr", "4l", 0, 0.5, 0.2406], ["Te", "2d", 0, 0, 0.5], ["O", "4g", 0.2971, 0, 0], ["O", "4h", 0.302, 0, 0.5], ["O", "8n", 0, 0.1908, 0.2499]], "relaxed_in": "r²SCAN+U (U = 1.7 eV on Mn and 1 eV on Cr)", "starting_structure": "a calculated one from the Alexandria database"}, "ground_state": {"method": "r²SCAN+U", "program": "our DFT code", "energy_above_hull_meV_per_atom": 36, "magnetic_order": "antiferromagnetic"}, "notes_on_the_results": {"notes": ["The remaining notes are on the crystal's structure and ground state.", "In rougher runs, whose k-points may differ, another magnetic order has nearly the lowest one's energy, and a gap in r²SCAN+U that is about 0.3 eV wider."]}, "run_times": {"this_property": ["Our DFT code, r²SCAN+U single point with Bader charges (24 atoms, 144 k-points, spin-polarised): 28 s on 16 vCPUs (AMD EPYC)."]}}